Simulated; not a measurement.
{"material": "amorphous Si₆₀Al₂₉Zr₁₁ oxide", "family": "silicate glasses and oxynitrides", "design": {"base": "Si", "second": "Zr", "second_percent": 11, "third": "Al", "third_percent": 29, "fourth": null, "fourth_percent": 0, "nitrogen": 0}, "nominal_atomic_percent": {"Al": 10.16, "O": 64.97, "Si": 21.02, "Zr": 3.85}, "method": "One cell of this glass, which learned potentials quenched from the melt and DFT then relaxed. One cell's values scatter about the glass's. Springs kept the hot anions from pairing. So fast a quench leaves more disorder than a real glass has, and the composition may really crystallise or unmix. VASP then calculated the cells in r²SCAN+rVV10 at one k-point, without spin. A cell counts as relaxed if no force is over 0.15 eV/Å. A learned potential proposes how the ions follow a strain or a field, and directions in which it slides are pinned. That can leave one cell's modulus a fifth too high. The moduli are Voigt's averages, an upper bound. Neighbours are counted within 1.32 times the cation's usual distance to its three nearest anions, and their means are over the cations. The mean bond length averages each kind of bond's median. The formation energy is from the elements' crystals and molecules, whose runs had their own cutoff and k-meshes, with no correction. The electrons' responses are plain r²SCAN's. The spectrum is of independent electrons on a finer mesh, with the empty bands raised by HSE06's shift. Tauc's line is fitted where α is 30,000 to 200,000 per cm, and no gap is given where it ends well below the cells' lowest transitions. The index is at 633 nm, from ε∞ in a finite field, with that spectrum's dispersion.", "check_against_measurements": {"summary": "Against measurements on dense films and bulk glasses of oxides and oxynitrides, this method's mean error, and its root-mean-square error in a change, were: density 1% low and 5% (45 cases); Young's modulus 18% low and 21% (29 cases); index 1% high and 3% (34 cases); dielectric constant κ 3% low and 37% (76 cases); Tauc gap 13% low and 23% (31 cases, and 1 with no value). Over amorphous materials of all sorts, they were 1% high and 2% for 50 bond lengths, and 1% high and 13% for 53 coordination numbers. No formation energy or thermal conductivity was compared.", "properties": {"density": {"bar": "met", "least_change_taken_as_resolved": "12%"}, "Young's modulus": {"bar": "missed, with an error in a change of 21% (23% among films), against a bar of 11% and 64% for predicting no change", "least_change_taken_as_resolved": "26%"}, "refractive index": {"bar": "missed, with an error in a change of 4.1% among films, against a bar of 3.5% and 19% for predicting no change", "least_change_taken_as_resolved": "7%"}, "dielectric constant κ": {"bar": "missed, with an error in a change of 37% (45% among films), against a bar of 15% and 90% for predicting no change", "least_change_taken_as_resolved": "57%"}, "Tauc gap": {"bar": "missed, with an error in a change of 23%, against a bar of 9% and 39% for predicting no change", "least_change_taken_as_resolved": "26%"}, "mean bond length": {"bar": "missed, with an error in a change of 2.7% among films, against a bar of 2% and 22% for predicting no change", "least_change_taken_as_resolved": "4%"}, "mean coordination number": {"bar": "missed, with an error in a change of 13% (15% among films), against a bar of 10% and 69% for predicting no change", "least_change_taken_as_resolved": "17%"}}}, "atoms_in_the_cell": {"Al": 10, "O": 63, "Si": 21, "Zr": 3}, "density_g_per_cm3": 2.558, "youngs_modulus_gpa": 79.669, "mean_coordination": 4.265, "mean_bond_length_angstrom": 1.732, "formation_energy_ev_per_atom": -3.048, "bulk_modulus_gpa": 55.083, "shear_modulus_gpa": 31.641, "failures": [], "structure_from_the_learned_potential": {"cubic_cell_side_angstrom": 11.184, "positions_angstrom": {"Al": [[3.424, 9.203, 6.746], [1.275, 0.575, 4.582], [6.45, 2.709, 4.646], [8.283, 8.987, 3.199], [9.356, 9.784, 0.533], [7.409, 7.119, 1.05], [1.322, 2.458, 6.376], [6.712, 10.227, 0.612], [9.681, 1.221, 1.419], [2.049, 0.414, 10.22]], "O": [[3.7, 7.952, 5.657], [7.691, 7.298, 2.818], [3.116, 0.764, 0.468], [3.74, 7.513, 10.639], [8.054, 8.52, 4.861], [9.347, 4.74, 7.138], [8.515, 5.992, 0.347], [4.071, 9.063, 8.44], [0.565, 11.121, 8.864], [2.945, 0.493, 4.58], [6.473, 4.625, 10.022], [2.91, 2.971, 6.677], [6.479, 10.874, 10.063], [2.059, 7.5, 8.702], [10.299, 10.003, 7.411], [9.806, 9.169, 2.297], [7.062, 1.602, 3.438], [7.717, 3.435, 5.541], [3.51, 7.69, 2.064], [0.396, 5.572, 8.364], [4.357, 2.42, 2.326], [0.979, 2.347, 4.584], [10.875, 11.041, 1.19], [0.868, 0.693, 6.34], [1.19, 6.418, 1.568], [4.948, 4.713, 6.437], [1.239, 9.012, 1.896], [7.164, 2.27, 9.818], [4.396, 10.679, 6.481], [7.216, 10.202, 2.593], [5.321, 9.147, 0.728], [5.629, 4.215, 3.889], [5.173, 1.858, 5.462], [10.114, 3.798, 9.542], [3.132, 4.699, 1.417], [10.189, 1.964, 2.918], [9.002, 0.486, 9.073], [5.678, 0.5, 1.391], [5.678, 6.539, 1.087], [0.871, 1.812, 10.446], [0.295, 10.624, 3.807], [7.869, 8.765, 0.514], [1.686, 7.439, 3.942], [9.792, 2.689, 0.429], [0.797, 4.304, 0.088], [1.785, 6.278, 6.308], [8.579, 5.893, 4.943], [0.171, 3.112, 7.398], [4.866, 3.114, 8.48], [3.314, 0.78, 8.976], [3.058, 5.066, 8.26], [2.296, 9.774, 10.255], [6.074, 6.596, 4.905], [0.749, 4.047, 2.65], [10.202, 3.971, 4.694], [10.035, 9.494, 10.155], [8.422, 0.137, 0.714], [3.594, 5.708, 4.412], [6.994, 3.825, 1.393], [6.57, 0.702, 7.837], [4.905, 2.73, 11.11], [1.746, 9.541, 6.84], [5.25, 10.873, 3.991]], "Si": [[2.667, 6.876, 5.088], [5.776, 3.217, 9.784], [6.3, 0.3, 2.958], [3.916, 3.94, 7.441], [2.964, 8.493, 9.615], [7.423, 0.764, 9.193], [11.043, 3.116, 3.624], [10.602, 4.333, 8.058], [10.157, 10.525, 8.971], [11.13, 3.061, 10.688], [5.068, 5.337, 4.962], [0.076, 9.989, 2.377], [4.43, 0.49, 5.132], [7.569, 7.027, 4.484], [1.523, 4.831, 1.439], [1.927, 7.621, 2.346], [1.848, 6.106, 7.928], [8.932, 4.454, 5.582], [4.379, 1.514, 0.994], [0.654, 10.571, 7.288], [4.567, 7.76, 0.835]], "Zr": [[5.067, 4.226, 1.814], [8.178, 4.184, 11.076], [4.867, 11.017, 8.521]]}}, "structure_relaxed_by_dft": {"cubic_cell_side_angstrom": 11.16, "positions_angstrom": {"Al": [[3.423, 9.168, 6.724], [1.282, 0.594, 4.562], [6.442, 2.705, 4.627], [8.271, 8.974, 3.197], [9.345, 9.758, 0.525], [7.405, 7.1, 1.05], [1.324, 2.463, 6.361], [6.706, 10.207, 0.612], [9.657, 1.216, 1.423], [2.05, 0.411, 10.201]], "O": [[3.681, 7.905, 5.643], [7.682, 7.285, 2.812], [3.073, 0.774, 0.499], [3.726, 7.477, 10.622], [8.015, 8.524, 4.857], [9.317, 4.738, 7.122], [8.53, 5.985, 0.357], [4.056, 9.025, 8.419], [0.587, 11.078, 8.832], [2.95, 0.507, 4.555], [6.444, 4.63, 10.039], [2.911, 2.971, 6.661], [6.49, 10.854, 10.047], [2.027, 7.491, 8.691], [10.275, 9.989, 7.372], [9.79, 9.153, 2.3], [7.054, 1.598, 3.421], [7.714, 3.427, 5.513], [3.51, 7.671, 2.076], [0.371, 5.563, 8.378], [4.352, 2.417, 2.339], [0.98, 2.361, 4.574], [10.859, 11.02, 1.183], [0.885, 0.698, 6.322], [1.194, 6.406, 1.532], [4.933, 4.733, 6.44], [1.241, 8.988, 1.879], [7.158, 2.273, 9.804], [4.381, 10.65, 6.469], [7.201, 10.174, 2.575], [5.307, 9.132, 0.714], [5.615, 4.202, 3.889], [5.179, 1.852, 5.457], [10.066, 3.769, 9.518], [3.134, 4.689, 1.377], [10.171, 1.962, 2.915], [9.008, 0.508, 9.046], [5.662, 0.491, 1.386], [5.677, 6.53, 1.093], [0.844, 1.778, 10.419], [0.313, 10.602, 3.8], [7.859, 8.743, 0.515], [1.655, 7.404, 3.927], [9.763, 2.678, 0.438], [0.796, 4.279, 0.06], [1.752, 6.244, 6.302], [8.544, 5.902, 4.945], [0.173, 3.115, 7.381], [4.858, 3.121, 8.47], [3.331, 0.781, 8.976], [3.038, 5.061, 8.267], [2.296, 9.753, 10.248], [6.03, 6.597, 4.869], [0.754, 4.045, 2.622], [10.192, 4.005, 4.668], [10.011, 9.47, 10.118], [8.41, 0.136, 0.711], [3.552, 5.664, 4.397], [6.991, 3.821, 1.416], [6.563, 0.703, 7.813], [4.904, 2.7, 11.093], [1.746, 9.505, 6.799], [5.248, 10.834, 3.99]], "Si": [[2.632, 6.84, 5.078], [5.764, 3.212, 9.775], [6.287, 0.295, 2.95], [3.903, 3.944, 7.438], [2.955, 8.467, 9.599], [7.423, 0.773, 9.169], [11.027, 3.126, 3.611], [10.563, 4.323, 8.045], [10.146, 10.506, 8.939], [11.089, 3.038, 10.656], [5.037, 5.325, 4.952], [0.087, 9.968, 2.371], [4.428, 0.488, 5.127], [7.531, 7.028, 4.48], [1.525, 4.818, 1.404], [1.922, 7.598, 2.335], [1.821, 6.091, 7.927], [8.914, 4.46, 5.563], [4.361, 1.504, 1.007], [0.661, 10.54, 7.25], [4.56, 7.741, 0.836]], "Zr": [[5.059, 4.222, 1.815], [8.168, 4.179, 11.062], [4.873, 10.975, 8.508]]}}, "run_times": ["melt and quench on the learned potential PET-MAD-S 1.6 (with VASP's single points, to correct its pressure), 6 runs (97 to 100 atoms): 4,078 to 9,006 s each on 4 vCPUs (AMD EPYC, Intel Xeon).", "r²SCAN+rVV10 relaxation in VASP, 6 runs (97 to 100 atoms): 207 to 566 s each on 16 vCPUs (AMD EPYC, Intel Xeon).", "r²SCAN response to a field in VASP, 4 runs (100 atoms): 680 to 2,068 s each on 16 vCPUs (AMD EPYC, Intel Xeon).", "r²SCAN+rVV10 force constants in VASP, 4 runs (100 atoms): 500 to 614 s each on 16 vCPUs (AMD EPYC).", "r²SCAN+rVV10 elastic constants in VASP, 6 runs (97 to 100 atoms): 611 to 1,380 s each on 16 vCPUs (AMD EPYC, Intel Xeon).", "HSE06 levels in VASP, 4 runs (100 atoms): 140 to 184 s each on 16 vCPUs (AMD EPYC, Intel Xeon).", "r²SCAN optical spectrum in VASP, 4 runs (100 atoms): 410 to 607 s each on 16 vCPUs (AMD EPYC)."]}